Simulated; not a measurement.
{"material": "amorphous Si₈₄Ge₁₆ oxide", "family": "silicate glasses and oxynitrides", "design": {"base": "Si", "second": "Ge", "second_percent": 16, "third": null, "third_percent": 0, "fourth": null, "fourth_percent": 0, "nitrogen": 0}, "nominal_atomic_percent": {"Ge": 5.33, "O": 66.67, "Si": 28.0}, "method": "One cell of this glass, which learned potentials quenched from the melt and DFT then relaxed. One cell's values scatter about the glass's. Springs kept the hot anions from pairing. So fast a quench leaves more disorder than a real glass has, and the composition may really crystallise or unmix. VASP then calculated the cells in r²SCAN+rVV10 at one k-point, without spin. A cell counts as relaxed if no force is over 0.15 eV/Å. A learned potential proposes how the ions follow a strain or a field, and directions in which it slides are pinned. That can leave one cell's modulus a fifth too high. The moduli are Voigt's averages, an upper bound. Neighbours are counted within 1.32 times the cation's usual distance to its three nearest anions, and their means are over the cations. The mean bond length averages each kind of bond's median. The formation energy is from the elements' crystals and molecules, whose runs had their own cutoff and k-meshes, with no correction. The electrons' responses are plain r²SCAN's. The spectrum is of independent electrons on a finer mesh, with the empty bands raised by HSE06's shift. Tauc's line is fitted where α is 30,000 to 100,000 per cm, and no gap is given where it ends well below the cells' lowest transitions. The index is at 633 nm, from ε∞ in a finite field, with that spectrum's dispersion.", "check_against_measurements": {"summary": "Against measurements on dense films and bulk glasses of oxides and oxynitrides, this method's mean error, and its root-mean-square error in a change, were: density 1% low and 5% (45 cases); Young's modulus 18% low and 21% (29 cases); index 1% high and 3% (34 cases); dielectric constant κ 3% low and 37% (76 cases); Tauc gap 13% low and 23% (31 cases, and 1 with no value). Over amorphous materials of all sorts, they were 1% high and 2% for 50 bond lengths, and 1% high and 13% for 53 coordination numbers. No formation energy or thermal conductivity was compared.", "properties": {"density": {"bar": "met", "least_change_taken_as_resolved": "12%"}, "Young's modulus": {"bar": "missed, with an error in a change of 21% (23% among films), against a bar of 11% and 64% for predicting no change", "least_change_taken_as_resolved": "26%"}, "refractive index": {"bar": "missed, with an error in a change of 4.1% among films, against a bar of 3.5% and 19% for predicting no change", "least_change_taken_as_resolved": "7%"}, "dielectric constant κ": {"bar": "missed, with an error in a change of 37% (45% among films), against a bar of 15% and 90% for predicting no change", "least_change_taken_as_resolved": "57%"}, "Tauc gap": {"bar": "missed, with an error in a change of 23%, against a bar of 9% and 39% for predicting no change", "least_change_taken_as_resolved": "26%"}, "mean bond length": {"bar": "missed, with an error in a change of 2.7% among films, against a bar of 2% and 22% for predicting no change", "least_change_taken_as_resolved": "4%"}, "mean coordination number": {"bar": "missed, with an error in a change of 13% (15% among films), against a bar of 10% and 69% for predicting no change", "least_change_taken_as_resolved": "17%"}}}, "atoms_in_the_cell": {"Ge": 5, "O": 66, "Si": 28}, "density_g_per_cm3": 2.652, "youngs_modulus_gpa": 62.458, "mean_coordination": 4.0, "mean_bond_length_angstrom": 1.644, "formation_energy_ev_per_atom": -2.75, "static_dielectric_constant": 4.621, "refractive_index": 1.525, "tauc_gap_ev": 6.14, "bulk_modulus_gpa": 39.916, "shear_modulus_gpa": 25.201, "electronic_dielectric_constant": 2.298, "hse06_gap_between_levels_at_gamma_ev": 6.266, "failures": [], "structure_from_the_learned_potential": {"cubic_cell_side_angstrom": 11.171, "positions_angstrom": {"Ge": [[5.709, 5.482, 4.373], [1.605, 2.087, 0.723], [4.97, 6.996, 8.044], [10.491, 1.211, 2.662], [10.133, 8.362, 0.401]], "O": [[2.398, 5.337, 3.501], [10.505, 9.115, 5.895], [0.025, 9.669, 0.824], [4.754, 2.258, 4.437], [9.42, 1.317, 7.68], [4.832, 11.001, 5.912], [3.229, 6.789, 7.786], [6.497, 9.506, 10.608], [0.96, 8.163, 7.725], [5.377, 8.133, 6.705], [1.377, 2.735, 10.318], [9.16, 7.97, 1.79], [2.377, 4.33, 5.904], [9.66, 7.442, 8.001], [7.926, 2.314, 5.318], [4.884, 7.62, 9.708], [7.223, 8.073, 8.606], [1.192, 3.095, 7.802], [6.299, 6.909, 3.433], [3.618, 3.757, 8.244], [10.249, 10.051, 8.241], [7.228, 10.206, 1.759], [8.405, 5.935, 9.993], [3.88, 0.605, 2.817], [6.946, 5.99, 0.938], [10.01, 3.491, 6.251], [1.009, 5.19, 9.575], [0.198, 4.086, 2.755], [7.854, 3.469, 7.67], [6.513, 0.822, 3.383], [4.3, 5.942, 5.259], [4.667, 10.331, 0.891], [11.118, 1.907, 1.205], [0.413, 11.084, 3.029], [10.199, 3.493, 8.991], [8.839, 1.089, 2.099], [5.622, 5.368, 8.344], [8.803, 10.614, 3.978], [2.372, 9.656, 2.117], [8.32, 10.274, 6.426], [3.165, 1.855, 6.49], [5.276, 4.836, 2.767], [4.603, 6.995, 1.171], [5.425, 2.483, 1.644], [3.084, 9.259, 6.75], [9.37, 4.968, 1.186], [1.967, 7.005, 5.552], [8.966, 3.957, 3.667], [9.018, 8.561, 10.292], [4.072, 5.23, 10.465], [0.12, 8.504, 3.189], [10.43, 1.876, 4.271], [6.633, 4.587, 5.54], [5.312, 10.057, 8.291], [2.441, 3.139, 1.866], [5.738, 2.248, 6.768], [7.48, 3.56, 0.12], [5.333, 3.058, 10.072], [10.168, 6.201, 3.447], [1.547, 5.427, 1.014], [2.471, 7.254, 10.682], [7.758, 10.779, 8.82], [11.044, 7.022, 10.975], [6.531, 0.944, 11.168], [2.493, 0.613, 0.558], [8.787, 8.173, 4.402]], "Si": [[9.404, 2.949, 7.683], [9.088, 9.561, 5.19], [6.972, 3.187, 6.321], [8.065, 5.085, 0.212], [2.317, 7.821, 6.928], [2.721, 5.649, 5.051], [3.337, 10.868, 1.603], [0.643, 3.648, 9.217], [7.826, 0.071, 2.845], [1.694, 4.515, 2.316], [4.027, 6.821, 10.823], [1.238, 6.21, 10.819], [5.773, 6.23, 2.006], [9.365, 2.925, 4.862], [4.615, 1.467, 5.88], [6.224, 10.6, 0.542], [2.616, 3.263, 7.088], [8.589, 7.391, 9.24], [9.838, 7.739, 3.244], [6.199, 2.531, 0.184], [5.144, 1.608, 2.998], [9.933, 4.808, 2.697], [8.968, 10.954, 7.789], [0.757, 9.699, 2.294], [4.661, 9.652, 6.852], [4.7, 4.327, 9.271], [6.683, 9.59, 9.038], [10.633, 8.666, 7.469]]}}, "structure_relaxed_by_dft": {"cubic_cell_side_angstrom": 11.136, "positions_angstrom": {"Ge": [[5.705, 5.46, 4.357], [1.614, 2.085, 0.713], [4.978, 6.971, 8.001], [10.47, 1.223, 2.669], [10.078, 8.345, 0.398]], "O": [[2.409, 5.345, 3.472], [10.487, 9.094, 5.88], [11.131, 9.663, 0.828], [4.745, 2.276, 4.426], [9.402, 1.318, 7.665], [4.824, 10.97, 5.882], [3.235, 6.754, 7.751], [6.469, 9.445, 10.585], [0.962, 8.123, 7.727], [5.375, 8.117, 6.658], [1.393, 2.736, 10.273], [9.102, 7.931, 1.782], [2.365, 4.316, 5.864], [9.623, 7.413, 7.959], [7.893, 2.295, 5.32], [4.877, 7.602, 9.663], [7.184, 8.034, 8.559], [1.164, 3.093, 7.762], [6.313, 6.876, 3.413], [3.594, 3.746, 8.207], [10.219, 10.014, 8.232], [7.241, 10.16, 1.756], [8.381, 5.898, 9.941], [3.836, 0.622, 2.821], [6.917, 5.947, 0.911], [9.954, 3.512, 6.249], [1.017, 5.192, 9.526], [0.209, 4.068, 2.761], [7.812, 3.452, 7.68], [6.475, 0.807, 3.365], [4.302, 5.926, 5.247], [4.668, 10.289, 0.926], [11.092, 1.907, 1.201], [0.431, 11.061, 3.034], [10.158, 3.496, 8.992], [8.813, 1.112, 2.108], [5.621, 5.337, 8.302], [8.792, 10.588, 3.971], [2.361, 9.608, 2.109], [8.293, 10.239, 6.422], [3.134, 1.839, 6.459], [5.251, 4.813, 2.752], [4.591, 6.988, 1.167], [5.402, 2.471, 1.624], [3.074, 9.229, 6.733], [9.354, 4.944, 1.169], [1.957, 6.992, 5.529], [8.923, 3.925, 3.642], [8.963, 8.532, 10.248], [4.067, 5.214, 10.428], [0.096, 8.476, 3.179], [10.411, 1.881, 4.284], [6.631, 4.579, 5.534], [5.286, 10.027, 8.269], [2.457, 3.137, 1.855], [5.701, 2.247, 6.765], [7.472, 3.525, 0.105], [5.318, 3.035, 10.025], [10.115, 6.17, 3.445], [1.521, 5.414, 1.002], [2.466, 7.25, 10.646], [7.727, 10.745, 8.811], [10.997, 7.016, 10.922], [6.52, 0.922, 11.13], [2.496, 0.605, 0.547], [8.742, 8.145, 4.408]], "Si": [[9.368, 2.949, 7.684], [9.064, 9.535, 5.184], [6.942, 3.179, 6.323], [8.049, 5.051, 0.194], [2.31, 7.791, 6.914], [2.72, 5.642, 5.027], [3.324, 10.825, 1.608], [0.642, 3.65, 9.185], [7.806, 0.078, 2.842], [1.699, 4.509, 2.304], [4.021, 6.809, 10.782], [1.231, 6.209, 10.773], [5.759, 6.207, 1.99], [9.327, 2.921, 4.861], [4.592, 1.467, 5.86], [6.22, 10.545, 0.551], [2.591, 3.252, 7.051], [8.553, 7.355, 9.197], [9.781, 7.707, 3.237], [6.185, 2.508, 0.169], [5.115, 1.613, 2.986], [9.902, 4.781, 2.684], [8.941, 10.923, 7.786], [0.747, 9.67, 2.292], [4.649, 9.626, 6.824], [4.686, 4.306, 9.23], [6.653, 9.551, 9.016], [10.607, 8.634, 7.453]]}}, "run_times": ["melt and quench on the learned potential PET-MAD-S 1.6 (with VASP's single points, to correct its pressure), 6 runs (99 to 102 atoms): 7,041 to 9,775 s each on 4 vCPUs (AMD EPYC).", "r²SCAN+rVV10 relaxation in VASP, 6 runs (99 to 102 atoms): 420 to 980 s each on 16 vCPUs (AMD EPYC).", "r²SCAN response to a field in VASP, 4 runs (99 to 102 atoms): 1,135 to 1,893 s each on 16 vCPUs (AMD EPYC, Intel Xeon).", "r²SCAN+rVV10 force constants in VASP, 4 runs (99 to 102 atoms): 643 to 1,640 s each on 16 vCPUs (AMD EPYC, Intel Xeon).", "r²SCAN+rVV10 elastic constants in VASP, 6 runs (99 to 102 atoms): 1,588 to 2,518 s each on 16 vCPUs (AMD EPYC).", "HSE06 levels in VASP, 4 runs (99 to 102 atoms): 159 to 382 s each on 16 vCPUs (AMD EPYC).", "r²SCAN optical spectrum in VASP, 4 runs (99 to 102 atoms): 483 to 1,256 s each on 16 vCPUs (AMD EPYC, Intel Xeon).", "r²SCAN response to a field in VASP (again, by damped steps, as the Born charges had missed their sum rule), 2 runs (99 atoms): 1,747 to 2,409 s each on 16 vCPUs (AMD EPYC, Intel Xeon)."]}